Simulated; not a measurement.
{"formula": "GaTe", "space_group": "C2/m", "property": "refractive index and optical absorption", "method": {"name": "r²SCAN+rVV10 by independent particles, moved to HSE06's gap, without excitons, local fields, phonons or spin–orbit coupling", "program": "dft", "known_error": "In our tests on 54 crystals with direct gaps over 1.2 eV, it missed the refractive index measured below the gap by 3% on average, while Abbe numbers were about a quarter too high, and absorption near the edge was often only half the measured."}, "notes": ["Local fields would lower the index and the absorption most for light polarised perpendicular to its layers. In our tests on four layered semiconductors, that index less the one within the layers was 0.2 to 0.6 too high, so a large birefringence may be half the real one, and a small one many times too small or of the wrong sign. If p, d or f levels of Te form a band edge, spin–orbit coupling mixes them, which can shrink the spread between polarisations.", "Coordinates of k are in the reciprocal axes of the conventional cell.", "The remaining notes are on the crystal's structure and ground state.", "A crystal with this formula and space group has been made, but this one began from another, predicted structure, and needn't have the same arrangement of atoms."], "caution": "Some of these results are doubtful; see the notes after them.", "values": {"refractive_index_at_long_wavelengths": 2.97, "electronic_permittivity": 8.82, "refractive_index_at_589_nm": 3.45, "refractive_index_at_589_nm_by_polarisation": {"perpendicular to the ab plane": 3.35, "along b": 3.41, "along a": 3.59}, "birefringence_at_long_wavelengths": 0.242, "birefringence_at_589_nm": 0.245, "abbe_number": null, "onset_of_direct_absorption_at_1_per_μm_eV": 1.4, "onset_above_band_gap_eV": 0.89, "onset_of_direct_absorption_at_10_per_μm_eV": 2.49, "direct_absorption_at_589_nm_per_μm": 4.2, "efficiency_of_an_ideal_solar_cell_0.5_μm_thick_by_direct_absorption_percent": 6.5}, "measured": ["Measured on GaTe (monoclinic, C2/m): electronic permittivity 6.97 (in the basal plane)."], "structure": {"cell": {"a": 10.251, "b": 4.079, "c": 6.315, "beta": 103.07}, "sites": [["Ga", "4i", 0.1083, 0, 0.4527], ["Te", "4i", 0.3303, 0, 0.7817]], "relaxed_in": "r²SCAN+rVV10", "starting_structure": "a calculated one from the Alexandria database"}, "ground_state": {"method": "r²SCAN+rVV10", "program": "dft", "energy_above_hull_meV_per_atom": 88, "magnetic_order": "none"}, "notes_on_the_results": {"notes": ["Every transition is moved up by 0.38 eV, which makes the least direct gap 1.36 eV, as in HSE06. The band gap in HSE06 is 0.50 eV, and without phonons nothing is absorbed between the two.", "The transition across r²SCAN+rVV10's least direct gap, at a point near k = (0.76, 0, −0.14), is allowed: its Kane energy 2|p|²/m is 2.32 eV, as a mean over polarisations.", "Some polarisation reaches 1 per μm at 1.36 eV, and at 2.15 eV all of them do, a spread of 0.79 eV. The first polarisation lies at 25° from a and the last along b, 90° apart.", "Up to 8 eV, the mean ε₂, smoothed by 0.1 eV, has a peak of 16 at 4.5 eV.", "Light of 589 nm lies above the direct gap, so the index there is the real part of a complex one, which we haven't tested and which can change fast with the wavelength. The mean index rises by 0.2973 from 656 to 486 nm, for an Abbe number of 8.2, which doesn't count, since the crystal absorbs at or near those wavelengths.", "Sunlight (AM1.5G) offers 66.7 mA/cm² above the band gap of 0.50 eV, of which a film 500 nm thick on a mirror, with no reflection at its front, absorbs 31.4 by direct transitions. With only the radiative loss of a perfect absorber with that gap, a film's efficiency would be 6.5%. With so indirect a gap a real film also absorbs with a phonon's help, as silicon does, and could be far more efficient.", "Spin–orbit coupling, which is left out, narrows the least direct gap by 0.08 eV, and may move the onsets by as much.", "The onsets share the error of HSE06's gap. In our tests on 27 semiconductors to which it gave under 1 eV, HSE06 missed the measured gap by 0.2 eV on average.", "The remaining notes are on the crystal's structure and ground state.", "The crystal lies 88 meV per atom above another structure of this formula, a measured one (COD 2107252) in space group C2/m too but with its atoms arranged differently.", "In r²SCAN+rVV10, a gap as narrow as this crystal's is often half the real one, or less."]}, "run_times": {"this_property": ["HSE06 single point with band energies (4 atoms, 128 k-points, bands at 2 k-points): 11 s on 16 vCPUs (AMD EPYC).", "r²SCAN+rVV10 single point with independent-particle optics (4 atoms, 288 k-points, 144-point k-mesh for the optics, 52 bands, k·p interpolation between the k-points): 32 s on 4 vCPUs (AMD EPYC).", "r²SCAN+rVV10 single point with independent-particle optics (4 atoms, 288 k-points, 1 k-point for the optics, 8 empty bands): 16 s on 4 vCPUs (AMD EPYC).", "Together these used 6.1 vCPU-minutes."]}}